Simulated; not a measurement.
{"step": "Ni(CH2CHCH2)2* → Ni(CH2CHCH2)(CH2CHCH)* + H*", "covered_by": "CH3*, 6 in the cell, or 5.2 a nm²", "face": "NiSi₂(111)", "about": "Part of a network of reactions for the thermal atomic layer deposition of NiSi2 on itself. The slab was cut from the crystal at rev-vdW-DF2's lattice (a = 5.437 Å), and is 10.9 Å thick, with its lowest 50% of atoms held and Si outermost. In rev-vdW-DF2 it had the lowest surface energy of 18 endings of 9 low-index faces that aren't polar, each in its smallest cell, at chemical potentials midway between those of the film's equilibria with its two neighbouring solids. In rev-vdW-DF2's tests of this slab with Cl, CO and an adatom, a finer k-mesh than the energies' moved an energy of adsorption by up to 0.02 eV (2.5%), a wider cell (where the site was the same) by 0.009 eV (1.1%), and more held layers by 0.01 eV (1.2%), where the percentages are of those energies' mean size.", "method": "Plane-wave PAW DFT in our DFT code. rev-vdW-DF2 made the structures and vibrations, from starts that learned potentials proposed, and r²SCAN+rVV10, optB88-vdW and RPBE are single points on those structures. optB88-vdW is close kin to rev-vdW-DF2, so their agreement shows little. RPBE has no dispersion, so it binds large fragments too weakly, to the slab and to each other. A star marks what is adsorbed. Energies are electronic, with no zero-point energy unless they say so. PET-MAD ran with D3 dispersion. The slab is Ni36Si72, with its lowest 54 atoms held, in a cell of 1.15 nm² by 27.5 Å, with a dipole correction. Its k-mesh is 2×2 shifted for structures and 3×3 shifted for energies, which are extrapolated from a Gaussian smearing of 0.2 eV. Each energy had a search for lower electronic states. rev-vdW-DF2's also tested for a magnet, and the other methods have spin only where it found one. In a bond or a structure the slab's atoms are marked (s) and the layer's (l), and z is from the slab's highest atom under the layer alone. Atoms count as bonded within 1.22 times the sum of their covalent radii plus 0.1 Å, and hollows of different stacking aren't told apart. Wavenumbers are with the slab held still, so by the reduced mass the stretch of a bond to one of its atoms is too low, by up to about half where that atom is much the lighter. The layer is held still too, so the stretch of a heavy atom's bond to one of its light atoms can be several times too low. The layer's copies are spectators, and whatever the equation names is added to them. Every structure has that same count, which stay whole on the slab but are arranged anew, and its energy is taken against the layer alone, as its own search arranged it, which needn't be the lowest way. What is added can squeeze the spectators into the rest of a small cell, which can cost more than on a wide face at this coverage. Only a metal atom that is added, bare or in a complex, may bond to spectators, and not if one of its ligands is their like. Any other bond to one counts as another species, and so as another step. Whether such a layer would form, or last at a process's temperature, isn't tested here. Each reactant and product is at its lowest found, in a cell of its own with the whole layer. But Ni(CH2CHCH2)2* was sought by landing the free molecule, so a lower form may lie behind a barrier. A path may pass through such a form, and the values still count from the given one.", "the_layer_alone_in_rev-vdW-DF2": {"copies_by_their_bonds": {"C to 1 Si": 6}}, "search": "The learned potential PET-MAD began 18 scans and 40 guesses with the bonds half made, tried tops in 112 further arrangements of the spectators, and refined the lowest. DFT tried 3 of its lowest paths, and a lower one may exist. Moves between sites, of the spectators too, are taken to be faster than the step.", "known_errors": ["Against 15 barriers of small molecules on Ru, Rh, Ir and NiAl, derived from measurements (three are those of functionals that match molecular beams, one of them RPBE), the mean absolute error was 0.41 eV (46% of the mean size) in rev-vdW-DF2, 0.50 (55%) in r²SCAN+rVV10, 0.35 (39%) in optB88-vdW and 0.16 (18%) in RPBE. On average rev-vdW-DF2 put the 7 from the gas 0.56 eV (77%) too low, the 5 splittings on the surface 0.29 eV (31%) too low and the 3 recombinations 0.28 eV (22%) too high. In rev-vdW-DF2, 29 differences between them of over 0.2 eV (0.87 on average) were 58% off, and 86% had the right sign. So rev-vdW-DF2 missed our pass mark (0.2 eV and 25%, with differences under 50% off and 85% right in sign). RPBE met it. Trends between faces are barely tested. No measured case had a halogen, a precursor or a large ligand, or was on Mo or a silicide.", "In all 26 whole reactions that were checked against tabulated enthalpies (of metal halides, carbonyls and RuO₄), all four methods put the way from the gaseous precursor to the film too far uphill, by a mean 1.6 to 1.9 eV a molecule (47% to 57% of the mean size). Their spread doesn't show this error, and how it's shared among the steps is unknown.", "That check is of clean faces. Among spectators only two values were checked, water's binding among O on Ru and CO's barrier to burning among O on Rh (with 0.44 of a layer, against the measured 0.5), and the mean absolute error was 0.18 eV (20% of the mean size) in rev-vdW-DF2, 0.33 (37%) in r²SCAN+rVV10, 0.18 (21%) in optB88-vdW and 0.27 (30%) in RPBE. These are too few for a pass.", "A lower arrangement may exist. A fragment that is no step's reactant has seldom had such a start.", "Of 161 random states and tops on covered faces, a search twice as long from another seed found one lower by over 0.1 eV for 29 (18%), by 1.12 eV at most, and only a higher one for 25. It found one for 1 of the 2 that had none.", "In 14 random cases with no spin in the narrower cells, VASP's r²SCAN+rVV10 gave the saddles' heights over their two ends within 0.008 eV of this program's on average (1.0% of their mean size), and 0.04 eV at worst."], "outcome": "The top is a saddle that was converged on DFT's forces, with a negative curvature along its mode. DFT relaxations from its two sides gave the structures before and after it. Those could stop at 0.05 eV/Å, so either may be a shelf and no true minimum.", "top_above_the_reactants_eV": {"covered": {"rev-vdW-DF2": 1.36, "r²SCAN+rVV10": 1.29, "optB88-vdW": 1.52, "RPBE": 1.5, "range": "0.23 eV, 16% of their mean size (0.23 eV without RPBE)"}, "clean": {"rev-vdW-DF2": 1.34, "r²SCAN+rVV10": 1.38, "optB88-vdW": 1.38, "RPBE": 1.41}}, "top_above_the_free_molecule_eV": {"covered": {"rev-vdW-DF2": -0.26, "r²SCAN+rVV10": -0.61, "optB88-vdW": -0.21, "RPBE": 1.98, "range": "2.59 eV, 339% of their mean size (0.40 eV without RPBE)", "signs": "differ, but only by RPBE's"}, "clean": {"rev-vdW-DF2": -1.55, "r²SCAN+rVV10": -1.79, "optB88-vdW": -1.61, "RPBE": -0.11}}, "rise_of_the_top_from_the_clean_face_eV": {"rev-vdW-DF2": 1.29, "r²SCAN+rVV10": 1.18, "optB88-vdW": 1.4, "RPBE": 2.09, "range": "0.91 eV, 61% of their mean size (0.22 eV without RPBE)", "signs": "agree"}, "entrance": "PET-MAD pressed the molecule through the layer onto the slab and lifted it off in several ways, and DFT relaxed only the highest point of the lowest one or two, with the height of its centre held and springs that keep its bonds from stretching far, which can raise it. A point whose layer then moved by over 0.8 Å is passed over, so the easiest way in may be lower. It lay 3.8 Å from the slab, and at -0.22 eV against the free molecule in rev-vdW-DF2. So no clear barrier over the gas was seen, but the potential may hide one further in. The layer moved by up to 0.4 Å in that relaxation, so a point further in may lie higher.", "rates": {"about": "By transition-state theory, at kT/h over the highest in free energy of the top and the two sides, with no tunnelling, diffusion or count of equivalent paths. Where two fragments meet, a constant is per site, and is to be multiplied by both coverages. The adsorbate's atoms vibrate harmonically on a rigid slab, with imaginary modes and those under 50 cm⁻¹ raised to that, which understates the entropy of what is loosely bound. They leave out the layer's own vibrations and the entropy of its arrangements. The products apart have no energy here, so no rise to them is counted.", "°C": [200, 300, 400], "forward": {"rev-vdW-DF2_zero_point_change_to_the_top_eV": -0.21, "rev-vdW-DF2_prefactor_over_the_top_at_300_°C_per_s": "2.7e+12", "log10_rate_constant_per_s": {"rev-vdW-DF2": [0.0, 2.3, 3.8], "r²SCAN+rVV10": [0.8, 2.9, 4.3], "optB88-vdW": [-1.7, 0.8, 2.6], "RPBE": [-1.4, 1.0, 2.8], "range": [2.5, 2.1, 1.7], "range_without_RPBE": [2.5, 2.1, 1.7]}}, "from_the_gas": {"about": "Of an ideal gas that is trapped at every collision, and then either leaves or takes this step, on 15 sites a nm². It assumes a free way to where the path begins, which may be a ready hole in the layer, so the real chance may be orders of magnitude lower.", "collisions_per_site_and_s_at_10_Pa": [6800.0, 6200.0, 5700.0], "log10_chance_per_collision_if_the_way_in_is_free": {"rev-vdW-DF2": [-2.6, -3.2, -3.6], "r²SCAN+rVV10": [0.0, -0.4, -1.0], "optB88-vdW": [-3.2, -3.7, -4.0], "RPBE": [-26.5, -22.9, -20.4], "range": [26.5, 22.5, 19.4], "range_without_RPBE": [3.2, 3.3, 3.0]}}}, "in_rev-vdW-DF2": {"apart": {"Ni(CH2CHCH2)2*": "Ni to 1 Si; C to 1 Si (×2)", "H*": "H to 1 Si"}, "along_the_path": {"before": {"eV_against_the_top_on_the_structures_mesh": -1.34, "parting_C2–H4_Å": 1.09, "bonded": "Ni to 1 Si; C to 1 Si (×2)"}, "top": {"eV_against_the_top_on_the_structures_mesh": 0.0, "parting_C2–H4_Å": 1.56, "bonded": "Ni to 1 Ni and 2 Si; C to 1 Si (×3); H to 1 Ni; Ni to a spectator's C; Ni to a spectator's H"}, "after": {"eV_against_the_top_on_the_structures_mesh": -0.35, "parting_C2–H4_Å": 2.56, "bonded": "Ni to 1 Ni and 2 Si; C to 1 Si (×3); H to 1 Ni and 1 Si; Ni to a spectator's C; Ni to a spectator's H"}}, "at_the_top": {"bonds_to_the_slab_Å": {"Ni1–Si(s)": [2.43, 2.56], "Ni1–Ni(s)": [2.63], "C2–Si(s)": [1.97], "H4–Ni(s)": [1.63], "C7–Si(s)": [1.92], "C10–Si(s)": [1.92]}, "own_bonds_Å": {"Ni1–C2": 1.99, "Ni1–C5": 2.1, "C2–C5": 1.42, "C5–C7": 1.52, "Ni1–C13": 2.17, "C10–C13": 1.5, "Ni1–C15": 2.12, "C13–C15": 1.38}, "bader_charge_e": -1.77, "bader_charges_e": {"Ni1": 0.32, "C2": -0.69, "C5": -0.09, "C7": -0.61, "C10": -0.6, "C13": -0.09, "C15": -0.12}, "work_function_eV": {"the_layer_alone": 4.17, "with_it": 3.65}, "wavenumbers_cm-1": "703i 118 126 145 163 173 191 228 257 293 325 332 366 380 475 509 572 585 675 686 715 778 834 882 890 893 936 956 1012 1083 1096 1101 1110 1158 1172 1247 1252 1345 1367 1390 1394 1516 2869 2926 2938 2950 2957 2987 3015 3053 3098", "to_the_nearest_spectators_Å": ["Ni1–C(l) 2.28", "Ni1–H(l) 1.80", "H12–H(l) 1.99", "H11–H(l) 2.00", "H14–H(l) 2.05"], "structure_Å": "Ni1 0.00 0.00 1.65; C2 0.08 1.99 1.80; H3 -0.66 2.40 2.51; H4 0.69 2.86 0.66; C5 1.28 1.50 2.37; H6 1.28 1.52 3.47; C7 2.70 1.55 1.83; H8 3.20 2.42 2.31; H9 3.26 0.67 2.19; C10 -2.64 -1.61 1.87; H11 -2.09 -2.49 2.24; H12 -3.68 -1.69 2.23; C13 -2.02 -0.34 2.37; H14 -2.50 0.58 2.05; C15 -1.13 -0.29 3.42; H16 -0.82 -1.21 3.93; H17 -0.98 0.64 3.99; Ni(s) -0.72 -0.52 -0.83; Si(s) 1.17 -1.61 0.03; Si(s) -0.70 1.66 0.02; Ni(s) 1.17 2.88 -0.90; Si(s) 3.04 1.66 -0.06; Si(s) -2.68 -1.66 -0.05; C(l) 1.28 -1.87 1.94; H(l) 1.08 -1.02 2.67; H(l) -5.61 -2.16 2.25; H(l) -0.85 -4.05 2.31; H(l) -4.52 0.79 2.40"}}, "notes": ["In RPBE the reactant lies above the free molecule at this structure, so barriers and rates from that state mean little there."], "run_times": ["a search for a fragment's layers with the learned potential PET-MAD (180 atoms): 7,710 s on 16 vCPUs (AMD EPYC).", "anneals by molecular dynamics, and relaxations with a learned potential, and not DFT (132 atoms): 97 s on one shared H100.", "relaxations with a learned potential, and not DFT (132 atoms): 1 s on one shared H100.", "rev-vdW-DF2 relaxation of a slab in our DFT code, 3 runs (132 atoms): 87 to 113 s each on 16 vCPUs (AMD EPYC).", "rev-vdW-DF2 single point on a slab in our DFT code, with a search for lower electronic states, 3 runs (132 to 149 atoms): 97 to 541 s each on 16 vCPUs (AMD EPYC, Intel Xeon).", "a search for a fragment's poses with the learned potential PET-MAD (125 atoms): 778 s on 16 vCPUs (AMD EPYC).", "a search for a step's saddles with the learned potential PET-MAD, 2 runs (125 to 149 atoms): 777 to 4,177 s each on 16 vCPUs (AMD EPYC).", "a search for a fragment's poses among spectators with the learned potential PET-MAD (149 atoms): 1,860 s on 16 vCPUs (Intel Xeon).", "rev-vdW-DF2 search for a saddle and its ends in our DFT code, with the learned potential PET-MAD choosing the steps (149 atoms): 1,086 s on 16 vCPUs (AMD EPYC).", "r²SCAN+rVV10 single point on a slab in our DFT code, with a search for lower electronic states, 2 runs (132 to 149 atoms): 200 to 340 s each on 16 vCPUs (AMD EPYC, Intel Xeon).", "optB88-vdW single point on a slab in our DFT code, with a search for lower electronic states, 2 runs (132 to 149 atoms): 65 to 85 s each on 16 vCPUs (AMD EPYC).", "RPBE single point on a slab in our DFT code, with a search for lower electronic states, 2 runs (132 to 149 atoms): 65 to 142 s each on 16 vCPUs (AMD EPYC, Intel Xeon).", "rev-vdW-DF2 force constants of an adsorbate by finite differences in our DFT code, 3 runs (149 atoms): 598 to 1,198 s each on 16 vCPUs (AMD EPYC, Intel Xeon)."]}